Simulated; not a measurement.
{"formula": "MgNbPd4", "space_group": "C2/m", "property": "optical response and colour of a metal", "method": {"name": "r²SCAN", "program": "dft", "known_error": "In our tests on 21 metals, its reflectance near 633 nm missed the measured one by 4 percentage points in the median, but by 19 to 28 in copper, TiN and AuAl₂, and in an earlier test by 38 in VN."}, "notes": ["The spectrum is that of independent particles, without local fields or spin–orbit coupling. The free electrons' damping isn't calculated, but taken as 0.1 eV. The transitions between bands are smeared by 0.1 eV, and their lifetimes, which would smooth peaks and dips, are left out.", "A reflectance is a flat surface's at normal incidence, and the colour is that of its mirror reflection in daylight. They and ε are means over polarisations. The film is free-standing and has that mean ε, and the sunlight is AM1.5G. The sphere is far smaller than the wavelength, and a value for a range is a mean over photon energy. The dip is the lowest clear local minimum from 390 to 750 nm, and its place is only rough.", "The lowest plasmon is taken as the first energy at which ε₁ rises through zero with an ε₂ under 2, or under 5 if that zero is sharp. The strongest peak of energy loss can lie far higher. Over 8 eV ε₁ often grazes zero, so the plasmon can be many eV wide, and another zero could have counted. Its energy hasn't been tested against measurement."], "structure": {"cell": {"a": 9.378, "b": 2.842, "c": 7.672, "beta": 114.26}, "sites": [["Mg", "2a", 0, 0, 0], ["Nb", "2c", 0, 0, 0.5], ["Pd", "4i", 0.3319, 0, 0.6667], ["Pd", "4i", 0.3373, 0, 0.1669]], "relaxed_in": "r²SCAN", "starting_structure": "a calculated one from the Alexandria database"}, "values": {"unscreened_plasma_energy_of_free_electrons_eV": 4.86, "least_unscreened_plasma_energy_over_polarisations_eV": 3.68, "polarisation_of_plasmon_and_onset": "in the direction in which the crystal conducts best", "lowest_plasmon_eV": 9.98, "interband_onset_eV": null, "reflectance_percent": {"450 nm": 59, "550 nm": 56, "633 nm": 57, "650 nm": 56}, "permittivity_at_633_nm": {"ε1": 0.9, "ε2": 25}, "dip_in_reflectance": {"wavelength_nm": 720, "reflectance_percent": 55}, "interband_ε2": {"0.5 eV": 72, "0.75 eV": 57, "1 eV": 36, "1.25 eV": 24, "1.5 eV": 22, "2 eV": 24, "3 eV": 19, "5 eV": 6.1}, "colour_CIELAB": {"L*": 80, "a*": 1, "b*": -2, "C*": 3}, "sunlight_absorbed_by_an_opaque_piece_percent": 38, "daylight_through_a_10_nm_film_percent": 19, "width_of_hyperbolic_range_eV": 0.0, "absorption_of_a_small_sphere_in_water_um2_per_um3": {"400 to 700 nm": 12, "700 to 1350 nm": 5.0}, "mean_interband_ε2_from_800_to_2500_nm": 40}, "ground_state": {"method": "r²SCAN", "program": "dft", "energy_above_hull_meV_per_atom": 79, "magnetic_order": "none"}, "notes_on_the_results": {"notes": ["The free electrons' plasma energy is 4.86 eV (6.4 along b, 4.0 at 35° from c and 3.7 at 11° from a). The plasmon is given for light polarised in the direction in which the crystal conducts best. With the transitions between bands, the lowest plasmon lies at 9.98 eV, where that polarisation's ε₁ rises through zero and ε₂, with the free electrons' part, is 1.9.", "For light polarised in the direction in which the crystal conducts best, the ε₂ of the transitions between bands is already over 1 at 0.3 eV, the lowest energy that is looked at, so no onset is given. A clear window, in which it stays under 1 just above the plasmon, is looked for only where the plasmon lies under 5 eV.", "At 633 nm, by axis, ε is −4.0 + 22i along b, −0.02 + 31i nearly perpendicular to the ab plane and 6.7 + 21i at 6° from a. Depending on the polarisation, the reflectance runs from 50 to 61%, a contrast of 11 points.", "The absorption of a small sphere of it in water has no strong, clear peak between 0.5 and 5 eV, but rises to 86 μm² per μm³ by 5 eV. The sphere's plasmon needs ε₁ near −3.5 and a small ε₂.", "From 1.35 eV to 2.82 eV, ε₁ is negative for one polarisation and positive for another, and that is the widest of several such stretches. But to count as hyperbolic it has to be larger in size than ε₂ in both, and no such range is 0.05 eV wide. Within that stretch it comes nearest at 1.66 eV, where ε is −6.3 + 20i along b and 8.5 + 27i nearly perpendicular to the ab plane."]}, "run_times": {"this_property": ["r²SCAN single point with independent-particle optics (6 atoms, 675 k-points, 104 bands, k·p interpolation between the k-points): 65 s on 4 vCPUs (AMD EPYC)."]}}